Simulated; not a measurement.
{"title": "A matched pair for the selective deposition of HfO₂: HfCl₄, with aniline as the inhibitor, on Cu(111) and on hydroxylated Si₃N₄", "precursor": "HfCl₄ [hafnium tetrachloride]", "inhibitor": "aniline", "co-reactant": "H₂O [water]", "series": ["Selective deposition: HfCl₄ [hafnium tetrachloride], after each inhibitor, on two surfaces. The first is bare Cu(111), and the second is β-Si₃N₄(0001) with 6.0 OH and 6.0 NH per nm²", "Selective deposition: HfCl₄ [hafnium tetrachloride], after aniline, on two surfaces. The first is bare Cu(111), and the second is each member in turn"], "method": "Plane-wave PAW DFT, on periodic slabs. Learned potentials quenched any glass and proposed the poses and paths, and r²SCAN+rVV10 refined the lowest, so it gives the structures, bond lengths and charges. The other functionals' energies are single points on those structures, with hybrids only where the slab has a gap. A lower pose or path may exist, and only a few sorts of first reaction were searched. On a layer those were up to three sorts at what is left of the surface, and one attack on the inhibitor.", "known_errors": "Such calculations failed our test of whether they predict a measured selectivity. A kinetic rule, which we fixed beforehand, turned their energies into a call of growth on one surface, on the other, or with no selectivity. It was right for 22 of 50 published cases (44%), where always saying “no selectivity” is right for 25. Of the 25 selective cases it got 6 and had 3 backwards, and it called 9 of the other 25 selective. Where all the functionals agreed it was right for 19 of 38. On 24 further cases it got 11, as does that same guess. This tests the slabs, the energies and that rule together, and says nothing of any one energy's accuracy. The simpler comparisons of rates that are given here weren't tested themselves, and neither they nor the methods' agreement should be read as a forecast of whether or where a film grows. Each surface is one small, ideal patch, which is taken to stay as it is. A rate is that of the most reactive site that was found, however scarce, so a face with few such sites can seem as reactive as one with many. Steps, grain boundaries, dirt, later reactions, the precursor's decomposition in the gas and the growth of nuclei are left out, so a ratio of first steps' rates isn't a film's selectivity. This method's transition states missed our check against measurements: r²SCAN+rVV10 put 18 of 19, mostly of small molecules on silicon and metals, lower against the gas than experiments do, and was off by 0.38 eV on average (76% of their mean size, or 3.7 decades in a rate at 250 °C), and rev-vdW-DF2 by 0.30 eV (59%). A second check judged r²SCAN+rVV10's mean errors by pass marks that we fixed beforehand. Its measurements are mostly of small molecules, and its desorptions mostly of weakly bound ones, near 200 K. The 55 free-energy barriers to desorption from metals were 22% off, mostly too high, which passes, but is no better than guessing one value for all (rev-vdW-DF2 was 30% off, mostly too low, and misses). Without Au and Ag r²SCAN+rVV10's error is 32%, which would miss. The 31 on bare oxides and graphite were 18% off, which passes (rev-vdW-DF2 was 29% off, and misses). The 20 prefactors of desorption were 1.5 decades off, mostly too high, which only just passes, but is no better than guessing one value for all. The 16 free-energy barriers to a first reaction on metals were 26% off, mostly too low, which misses (rev-vdW-DF2 was 26% off, mostly too low, and misses). The 14 free-energy barriers to a layer's decomposition on metals were 51% off, mostly too high, which misses, and is no better than guessing one value for all (rev-vdW-DF2 was 50% off, and misses). The worst was four times too high, in a perfect layer that left its fragments no free site, and 3 more layers gave no value. The 10 chances that a precursor reacts at a collision were 4.2 decades off, too high in 8, which misses, and is no better than guessing one value for all (rev-vdW-DF2 was 4.0 decades off, too high in 8, and misses). About half of those references are our estimates from the dose that saturates a face, whereas the calculation is for its best site. The 12 chances that H₂ or CH₄ reacts at a collision with a metal were 1.6 decades off, too high in 12, which passes (rev-vdW-DF2 was 1.0 decades off, too high in 10, and passes). The 43 full layers' densities were 27% off, which misses. On metals the outcome was right for 42 of 43 molecules that react on heating, and 18 of 27 that leave whole, which misses. Another 5 of its slowest cases hadn't ended. No rate was checked for a precursor of Mo, Ru or Hf, on a native oxide, or for any precursor on a layer. The hydroxylated Si₃N₄ slab isn't in its lowest form. The values here count from the slab as it was prepared, unless they say otherwise.", "definitions": "Energies are electronic ones, in eV, with no zero-point term. A binding energy, a top and a reaction energy count from the surface and the molecule apart, and are negative where they lie lower. A reaction's top is its highest saddle, or what stands in for one, and its products may lie higher still. Its barrier is that top above the whole molecule's bound state, as it's given. No barrier was searched between that state and the gas or a path's start, so the desorption barrier is taken as the binding's size. A reaction's values are those of the site where its path was followed, and its product may lie lower at another. A table of the fastest reaction's rates takes each method's own fastest at each temperature. But on a layer each reaction's way in from the gas was followed too, and gives the top where it's the harder step. A layer's loss counts from the intact layer, with any co-reactant apart. It's that of one of the better-held molecules, so a weaker one may go sooner, and the last ones later. A method that has no value for it is given r²SCAN+rVV10's in the fates. Those and the uptakes are a freshly dosed layer's, before any co-reactant. A star marks what is bound to the surface, and ·H a molecule or ligand that has taken up a hydrogen.", "rates": {"about": "Rates are by transition-state theory, from each named method's energies on r²SCAN+rVV10's structures, with a value for each temperature. The spread is the range of the methods' logarithms. rev-vdW-DF2 and optB88-vdW are close kin, so their agreement shows little. Gases are ideal, with their translation, rigid rotation, symmetry number and spin. Calculated vibrations are r²SCAN+rVV10's harmonic ones, of the whole molecule and of the surface's light atoms that it engages. A small imaginary one counts as real, and any under 50 cm⁻¹ is raised to that. Vibrations from the clean face are r²SCAN+rVV10's harmonic ones for the same sort of state without the inhibitor, so they leave out any entropy that crowding takes. Estimated vibrations come from a rule of ours, which turns a gas's rigid motions into soft vibrations and is fitted to calculated ones, so their prefactors are only typical ones. On 919 calculated states, most of them outside that fit, it misses the free energy's thermal part by 12% on average (about 13-fold in a rate at 280 °C), and by far more with bulky ligands, so it's shifted to match a like calculated state where there is one. Every site is taken to cover 0.2 nm², to match the calculated one, to ignore its neighbours and to trap each molecule that strikes it while it's empty. Desorption follows from that by detailed balance. “At once” marks a constant over kT/h, about 10¹³ s⁻¹, where this theory fails and no spread is given. A reaction's rate is how fast an unreacted site is converted for good, if that were its only reaction. A product can fall back until its by-product leaves, or until a further step uses it up, which is assumed to take a second. Only the time that a site spends unreacted is counted, so a rate can exceed that step's. A layer's group that leaves as a molecule counts as lost only once it's in the gas. An H atom that splits off an arriving molecule on a metal is assumed not to return. The rate includes the wait for a molecule, so it can't exceed the collisions, and methods that all reach that limit may still differ on the barrier. Tunnelling, other conformers and a weakly bound molecule's free gliding are left out, so the spread isn't the whole error. These are single steps on an ideal face, and not rates of growth.", "celsius": [150, 250, 350], "pressures_Pa": {"precursor": 10, "inhibitor": 100, "co-reactant": 100}}, "surfaces": {"Cu(111)": {"is": "bare Cu(111)", "work_function_eV": {"r²SCAN+rVV10": 4.93}}, "hydroxylated Si₃N₄": {"is": "β-Si₃N₄(0001) with 6.0 OH and 6.0 NH per nm²", "note": "The crystal's own narrow channels run straight through the slab, to its held back. Its lowest empty level lies at its back.", "slab's_band_edges_from_the_vacuum_eV": {"r²SCAN+rVV10": {"highest_filled": -6.61, "lowest_empty": -1.92}, "HSE06-D3(BJ)": {"highest_filled": -7.25, "lowest_empty": -2.17}}}}, "precursor_on_the_clean_surfaces": {"Cu(111)": {"cell": "0.88 nm², 64 atoms before the gas, 4×4 k-points and 510 eV", "whole_molecule": {"held_by": "4 bonds between its Hf and the face's Cu and 3 bonds between its Cl and the face's Cu", "shortest_distances_Å": {"its Hf to the face's Cu": 2.51, "its Cl to the face's Cu": 2.43}, "its_most_stretched_bond": "Hf–Cl, by 8%", "bader_charge_of_the_bound_molecule_e": -0.3, "binding_energy_eV": {"r²SCAN+rVV10": -1.24, "rev-vdW-DF2": -0.72, "optB88-vdW": -0.78, "spread": "0.52 eV (42%)"}, "vibrations": "calculated", "desorption": {"log10_prefactor_per_second_at_250_C": 16.5, "log10_rate_constant_per_second": {"r²SCAN+rVV10": [3.0, 5.6, 7.4], "rev-vdW-DF2": [9.2, 10.6, 11.6], "optB88-vdW": [8.5, 10.1, 11.1], "spread": [6.2, 5.0, 4.2]}}}, "fastest_reaction_by_r²SCAN+rVV10_at_250_C": {"equation": "HfCl₄ → HfCl₃* + Cl*", "doubts": ["Some of these results are doubtful; see the notes after them."], "sort": "scission of its Hf–Cl bond", "lengths_at_its_top_Å": {"Hf–Cl, parting": 2.95}, "bader_charge_of_the_gas's_atoms_at_its_end_e": -0.21, "reaction_energy_eV": {"r²SCAN+rVV10": -1.19, "rev-vdW-DF2": -0.71, "optB88-vdW": -0.77, "spread": "0.48 eV (40%)"}, "vibrations": "calculated", "log10_prefactor_per_second_at_250_C": 12.8, "notes_on_the_results": {"doubts": ["By r²SCAN+rVV10 at 250 °C its product mostly falls back, so its rate rests on the assumed further step, and would be higher if that is quicker, as when its parts move apart on the metal or one of them desorbs."]}}}, "hydroxylated Si₃N₄": {"cell": "1.50 nm², 150 atoms before the gas, 1×1 k-points and 540 eV", "doubts": ["Some of these results are doubtful; see the notes after them."], "whole_molecule": {"held_by": "1 bond between its Hf and the face's O and 4 hydrogen bonds between its Cl and the face's H", "shortest_distances_Å": {"its Hf to the face's O": 1.94, "its Cl to the face's H": 2.16}, "its_most_stretched_bond": "Hf–Cl, by 8%", "bader_charge_of_the_bound_molecule_e": -0.16, "binding_energy_eV": {"r²SCAN+rVV10": -1.52, "rev-vdW-DF2": -1.25, "optB88-vdW": -1.51, "HSE06-D3(BJ)": -1.66, "ωB97M-V": -1.65, "spread": "0.41 eV (27%)"}, "vibrations": "calculated", "desorption": {"log10_prefactor_per_second_at_250_C": 17.3, "log10_rate_constant_per_second": {"r²SCAN+rVV10": [0.6, 3.8, 5.9], "rev-vdW-DF2": [3.7, 6.3, 8.0], "optB88-vdW": [0.6, 3.8, 6.0], "HSE06-D3(BJ)": [-1.1, 2.4, 4.8], "ωB97M-V": [-1.1, 2.4, 4.8], "spread": [4.8, 3.9, 3.2]}}}, "fastest_reaction_by_r²SCAN+rVV10_at_250_C": {"equation": "O–H* + HfCl₄ → O–HfCl₃* + HCl", "doubts": ["Some of these results are doubtful; see the notes after them."], "sort": "exchange of its Cl with the face's O–H", "lengths_at_its_top_Å": {"O–H, parting": 1.01, "H–Cl, forming": 1.93, "Hf–O, forming": 2.29}, "reaction_energy_with_the_by_product_in_the_gas_eV": {"r²SCAN+rVV10": 0.27, "rev-vdW-DF2": 0.43, "optB88-vdW": 0.24, "HSE06-D3(BJ)": 0.17, "ωB97M-V": 0.06, "spread": "0.37 eV (137%)"}, "the_same_with_the_product_settled_to_a_lower_form_which_the_rates_do_not_use_eV": {"r²SCAN+rVV10": -0.07, "rev-vdW-DF2": -0.03, "optB88-vdW": -0.2, "HSE06-D3(BJ)": -0.26, "ωB97M-V": -0.2, "spread": "0.23 eV"}, "desorption_barrier_of_the_by_product_eV": {"r²SCAN+rVV10": 0.41, "rev-vdW-DF2": 0.35, "optB88-vdW": 0.41, "HSE06-D3(BJ)": 0.4, "ωB97M-V": 0.39, "spread": "0.06 eV (15%)"}, "vibrations": "calculated", "log10_prefactor_per_second_at_250_C": 12.3, "notes_on_the_results": {"doubts": ["Another proposed path, which might be lower, came to nothing in DFT.", "A path with a saddle 0.22 eV lower was passed over, for its poorer product or its other stages."]}}, "other_reactions": [{"equation": "N–H* + HfCl₄ → N–HfCl₃* + HCl", "doubts": ["Some of these results are doubtful; see the notes after them."], "r²SCAN+rVV10": {"reaction_energy_with_the_by_product_in_the_gas_eV": 0.58, "the_same_with_the_product_settled_to_a_lower_form_which_the_rates_do_not_use_eV": 0.41}, "notes_on_the_results": {"doubts": ["Another proposed path, which might be lower, came to nothing in DFT.", "A stretch of its way has no located saddle, and a higher one may lie there."]}}], "notes_on_the_results": {"doubts": ["One of the face's protons moved to, or well towards, another atom under the bound molecule. The binding includes that, and no barrier to it was searched for."]}}}, "inhibitor_on_the_clean_surfaces": {"Cu(111)": {"cell": "0.88 nm², 64 atoms before the gas, 4×4 k-points and 510 eV", "whole_molecule": {"held_by": "1 bond between its N and the face's Cu", "shortest_distances_Å": {"its N to the face's Cu": 2.21}, "bader_charge_of_the_bound_molecule_e": 0.06, "binding_energy_eV": {"r²SCAN+rVV10": -1.18, "rev-vdW-DF2": -0.86, "optB88-vdW": -0.96, "spread": "0.32 eV (27%)"}, "vibrations": "calculated", "desorption": {"log10_prefactor_per_second_at_250_C": 17.2, "log10_rate_constant_per_second": {"r²SCAN+rVV10": [4.3, 6.8, 8.4], "rev-vdW-DF2": [8.1, 9.8, 11.0], "optB88-vdW": [6.9, 8.9, 10.2], "spread": [3.8, 3.0, 2.6]}}}, "fastest_reaction_by_r²SCAN+rVV10_at_250_C": {"equation": "aniline → NHPh* + H*, by N–H scission", "doubts": ["Some of these results are doubtful; see the notes after them."], "sort": "scission of its N–H bond", "lengths_at_its_top_Å": {"N–H, parting": 1.62}, "bader_charge_of_the_gas's_atoms_at_its_end_e": -0.78, "reaction_energy_eV": {"r²SCAN+rVV10": -0.78, "rev-vdW-DF2": -0.26, "optB88-vdW": -0.29, "spread": "0.52 eV (67%)"}, "vibrations": "calculated", "log10_prefactor_per_second_at_250_C": 12.5, "notes_on_the_results": {"doubts": ["By r²SCAN+rVV10 at 250 °C its H could return within a second, so its rate holds only if that H is carried off.", "Its reaction energy is that of a lower form of the product, to which no way was calculated."]}}, "other_reactions": [{"equation": "aniline → C₆H₆N* + H*, by C–H scission", "r²SCAN+rVV10": {"reaction_energy_eV": -0.48}}]}, "hydroxylated Si₃N₄": {"cell": "1.50 nm², 150 atoms before the gas, 1×1 k-points and 540 eV", "whole_molecule": {"held_by": "1 hydrogen bond between its H and the face's O", "shortest_distances_Å": {"its H to the face's O": 2.05}, "bader_charge_of_the_bound_molecule_e": 0.04, "binding_energy_eV": {"r²SCAN+rVV10": -0.78, "rev-vdW-DF2": -0.7, "optB88-vdW": -0.86, "HSE06-D3(BJ)": -0.83, "ωB97M-V": -0.8, "spread": "0.16 eV (21%)"}, "vibrations": "calculated", "desorption": {"log10_prefactor_per_second_at_250_C": 17.1, "log10_rate_constant_per_second": {"r²SCAN+rVV10": [9.1, 10.7, 11.7], "rev-vdW-DF2": [10.1, 11.5, 12.4], "optB88-vdW": [8.2, 9.9, 11.1], "HSE06-D3(BJ)": [8.5, 10.2, 11.3], "ωB97M-V": [8.9, 10.5, 11.5], "spread": [1.9, 1.6, 1.3]}}}, "fastest_reaction_by_r²SCAN+rVV10_at_250_C": {"equation": "OH* + aniline → NHPh* + H₂O", "sort": "condensation of its N–H with the face's O–H group", "lengths_at_its_top_Å": {"N–H, parting": 1.06, "Si–O, parting": 2.49, "H–O, forming": 1.53, "Si–N, forming": 2.0}, "reaction_energy_with_the_by_product_in_the_gas_eV": {"r²SCAN+rVV10": 0.86, "rev-vdW-DF2": 0.87, "optB88-vdW": 0.75, "HSE06-D3(BJ)": 0.7, "ωB97M-V": 0.66, "spread": "0.21 eV (24%)"}, "the_same_with_the_product_settled_to_a_lower_form_which_the_rates_do_not_use_eV": {"r²SCAN+rVV10": 0.45, "rev-vdW-DF2": 0.44, "optB88-vdW": 0.33, "HSE06-D3(BJ)": 0.28, "ωB97M-V": 0.3, "spread": "0.17 eV (38%)"}, "desorption_barrier_of_the_by_product_eV": {"r²SCAN+rVV10": 0.53, "rev-vdW-DF2": 0.45, "optB88-vdW": 0.51, "HSE06-D3(BJ)": 0.46, "ωB97M-V": 0.47, "spread": "0.08 eV (15%)"}, "vibrations": "calculated", "log10_prefactor_per_second_at_250_C": 11.7}, "other_reactions": [{"equation": "aniline → NHPh* + H*, by N–H scission, opening one of the face's Si–N bonds", "r²SCAN+rVV10": {"reaction_energy_eV": 1.03}, "notes_on_the_results": {"doubts": ["At 250 °C its product mostly falls back."]}}]}}, "inhibitor_layers": {"Cu(111)": {"form": "a layer of C₆H₆N from aniline, held by N–Cu bonds (aniline → C₆H₆N* + ½ H₂)", "height_Å": 6.4, "bonds_to_the_face": {"N–Cu": {"for_each_molecule": 2.0, "mean_Å": 2.04}}, "share_of_the_face_hidden_from_above": 1.0, "widest_opening_from_above_Å": 0.1, "widest_opening_with_one_missing_Å": 1.8, "energy_of_adding_the_first_eV": {"r²SCAN+rVV10": -0.46, "rev-vdW-DF2": -0.1, "optB88-vdW": -0.18, "spread": "0.36 eV (78%)"}, "loss_by_H₂O": {"equation": "C₆H₆N* + H₂O → aniline + OH*", "doubts": ["Some of these results are doubtful; see the notes after them."], "reaction_energy_with_the_by_product_in_the_gas_eV": {"r²SCAN+rVV10": 0.24, "rev-vdW-DF2": 0.18, "optB88-vdW": 0.34, "spread": "0.16 eV (67%)"}, "the_same_with_the_product_settled_to_a_lower_form_which_the_rates_do_not_use_eV": {"r²SCAN+rVV10": 0.1, "rev-vdW-DF2": 0.03, "optB88-vdW": 0.17, "spread": "0.14 eV (140%)"}, "vibrations": "calculated", "log10_rate_per_molecule_per_second": {"r²SCAN+rVV10": [0.7, 0.9, 1.0], "rev-vdW-DF2": [-0.9, -0.4, 0.0], "optB88-vdW": [-0.5, 0.0, 0.3], "spread": [1.6, 1.3, 1.0]}, "notes_on_the_results": {"doubts": ["The layer is crowded, in that its weakest molecule gains 0.6 eV less than a lone one in r²SCAN+rVV10. Any one molecule's loss can relieve that, so a fast loss may only thin the layer."]}}, "notes_on_the_results": {"doubts": ["At 200 °C, with the inhibitor at 100 Pa and what it gives off at 0.1 Pa, this layer's free energy is about 1.2 eV a cell above that of the clean face, by r²SCAN+rVV10 and a lone molecule's thermal terms. So it would fill only with more of the inhibitor, or less of that gas."]}}, "hydroxylated Si₃N₄": {"no_layer": "No layer was built, since by r²SCAN+rVV10 the whole molecule leaves within a second even at 100 °C, and no reaction that was found would leave a lasting product within an hour at 1 kPa and up to 400 °C."}}, "precursor_on_a_layer_with_one_molecule_missing": {"Cu(111)": {"note": "These take the layer as given, though r²SCAN+rVV10 doesn't show it to stay at 350 °C.", "cell": "1.48 nm², with 199 atoms in the slab and its layer, 2×2 k-points and a cutoff of 510 eV", "not_searched": ["The products of scission of its Hf–Cl bond didn't keep their bonds as DFT relaxed them."], "whole_molecule": {"held_by": "no bond or hydrogen bond, going by distances", "shortest_distances_Å": {"its Hf to an inhibitor's H": 3.23}, "height_of_its_Hf_above_the_undisturbed_layer's_highest_heavy_atom_Å": 3.1, "bader_charge_of_the_bound_molecule_e": -0.01, "binding_energy_eV": {"r²SCAN+rVV10": -0.38, "rev-vdW-DF2": -0.32, "optB88-vdW": -0.5, "spread": "0.18 eV (47%)"}, "vibrations": "estimated", "desorption": {"log10_rate_constant_per_second": {"r²SCAN+rVV10": ["at once", "at once", "at once"], "rev-vdW-DF2": ["at once", "at once", "at once"], "optB88-vdW": [11.8, 12.8, "at once"]}}}}}, "run_times": {"about": "Measured hours of all the calculations that this pair draws on, most of which other records share. A card is a GPU.", "programs": ["dft", "dft", "PET-MAD-S 1.6.0", "dft-python", "simple-dftd3 1.7"], "r²SCAN+rVV10": {"core_hours": 801.8}, "rev-vdW-DF2": {"core_hours": 158.45}, "optB88-vdW": {"core_hours": 158.27}, "HSE06-D3(BJ)": {"core_hours": 1.43, "card_hours": 0.1}, "ωB97M-V": {"core_hours": 5.55, "card_hours": 0.2}, "searches, and other runs": {"core_hours": 736.84, "card_hours": 0.21}}}